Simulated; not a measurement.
{"formula": "Hf4Ir3Cu", "space_group": "I4/mmm", "property": "orbital make-up of the electronic states", "method": {"name": "r²SCAN, with Löwdin's projections of the states", "program": "our DFT code", "known_error": "In our tests on 61 crystals, our DFT code and VASP agreed within 0.05 eV on a centre and 1 point on a share nine times in ten, but another choice of orbitals often changes a share by 10 to 60% of itself, and typically moves a centre by 0.1 eV, or by 0.3 for an early metal's d and 0.7 for a metal's p."}, "notes": ["Our DFT code projects the states on free atoms' orbitals, made orthogonal by Löwdin's method, and our own script averages over energy, so counts and shares are approximate.", "A shell's centre is the mean energy of the middle 80% of its filled states, over all its element's atoms, and its marks are the means around their 10% and 90% points. Its count includes its share of the bonds, so a formally empty shell has one too.", "Energies are from the Fermi level, and states are counted down to −12 eV, or −17 for Hf 5d. A shell may have gaps between its marks, so its centre is a mean and needn't be a level. Weight in a distant band can pull a mark far out, and the centre too.", "Densities of states are of both spins, and are converged to about 5%, except beside narrow peaks and in dips. Those at the Fermi level are averaged over about 0.1 eV, so beside a steep edge they take in its tail.", "The rest of the states lies in shells that aren't named, such as most elements' outer s, or in no orbital, as between the atoms. Most metals' empty p shells aren't projected on, so their neighbours' counts and shares take in part of that weight.", "These states are calculated without spin–orbit coupling, which would split Hf 5d and Ir 5d."], "caution": "The crystal's structure or ground state is in some doubt; see the notes after the results.", "structure": {"cell": {"a": 4.646, "c": 12.908}, "sites": [["Hf", "8g", 0, 0.5, 0.1238], ["Ir", "2a", 0, 0, 0], ["Ir", "4e", 0, 0, 0.268], ["Cu", "2b", 0, 0, 0.5]], "relaxed_in": "r²SCAN", "starting_structure": "a calculated one from the Alexandria database"}, "values": {"filled_shells": {"Hf 5d": {"electrons_per_atom": 3.0, "centre_eV": -3.29, "lower_mark_eV": -5.5, "upper_mark_eV": -0.6}, "Ir 5d": {"electrons_per_atom": 7.9, "centre_eV": -3.57, "lower_mark_eV": -5.1, "upper_mark_eV": -1.9}, "Cu 3d": {"electrons_per_atom": 9.7, "centre_eV": -3.4, "lower_mark_eV": -4.4, "upper_mark_eV": -2.2}}, "states_at_the_fermi_level_per_eV_per_atom": 0.54, "mean_states_per_eV_per_atom_in_ranges_from_the_fermi_level": {"−1.5 to 0 eV": 0.51, "−0.3 to 0 eV": 0.51, "0 to 0.3 eV": 0.57, "0 to 1.5 eV": 0.86}, "shares_at_the_fermi_level_percent": {"Hf 5d": 48, "Ir 5d": 33, "Cu 3d": 1, "the rest": 18}, "states_at_the_fermi_level_per_eV_per_atom_of_its_element": {"Hf 5d": 0.52, "Ir 5d": 0.47, "Cu 3d": 0.043}}, "ground_state": {"method": "r²SCAN", "program": "our DFT code", "energy_above_hull_meV_per_atom": 48, "magnetic_order": "none"}, "notes_on_the_results": {"notes": ["Within 1.5 eV of the Fermi level the density of states, per eV and atom and averaged over about 0.1 eV, is highest (1.36) at +1.20 eV. Within 1.5 eV of the Fermi level it is lowest (0.34) at the lower end of that range.", "The remaining notes are on the crystal's structure and ground state.", "Another structure of this formula, one built by analogy with a form of Hf₄Co₃Cu, in space group Pmm2, lies 15 meV per atom below the crystal."]}, "run_times": {"this_property": ["Our DFT code, r²SCAN single point with density of states (8 atoms, 8×8×8 k-mesh, 15×15×15 k-mesh for the density of states): 34 s on 16 vCPUs (Intel Xeon)."]}}